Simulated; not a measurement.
{"formula": "BaAl4Se7", "space_group": "Pc", "property": "relaxed structure and ground state", "method": {"name": "PBEsol", "program": "VASP 6.6.1", "in_general": "The crystal is relaxed with density functional theory in VASP, a plane-wave PAW code, using PBEsol, a GGA functional, with spin. DFT starts from a learned potential's guess (PET-MAD or PET-OMat) where that lies near the starting structure, and from the starting structure too where the guess goes far. A few collinear magnetic orders are tried wherever a moment survives, and the relaxation keeps the starting symmetry unless such an order lowers it. All this is at 0 K, for perfectly ordered crystals, without zero-point energy, spin–orbit coupling, a Hubbard U or long-range dispersion forces. VASP gives the energies, forces and stresses, and our own optimiser moves the atoms and the cell, with the stress corrected for the finite cutoff."}, "values": {"volume_Å3_per_atom": 25.88, "density_g_per_cm3": 4.27, "formation_energy_eV_per_atom": -1.072, "band_gap_eV": 2.46, "least_direct_gap_eV": 2.46, "magnetic_order": "none"}, "structure": {"cell": {"a": 7.625, "b": 6.504, "c": 14.638, "beta": 121.19}, "sites": [["Ba", "2a", 0, 0.1544, 0], ["Al", "2a", 0.0763, 0.3451, 0.3221], ["Al", "2a", 0.3312, 0.1327, 0.8232], ["Al", "2a", 0.5597, 0.3367, 0.3055], ["Al", "2a", 0.5692, 0.4871, 0.045], ["Se", "2a", 0.0013, -0.0034, 0.2727], ["Se", "2a", 0.2431, 0.3978, 0.5075], ["Se", "2a", 0.2396, 0.4785, 0.7399], ["Se", "2a", 0.463, 0.0127, 0.2214], ["Se", "2a", 0.5713, 0.1319, 0.0092], ["Se", "2a", 0.7506, 0.4701, 0.742], ["Se", "2a", 0.786, 0.3497, 0.493]], "relaxed_in": "PBEsol", "starting_structure": "a measured one from the Crystallography Open Database", "before_relaxation": {"space_group": "Pc", "cell": {"a": 7.556, "b": 6.452, "c": 14.574, "beta": 121.23}, "sites": [["Ba", "2a", 0, 0.1407, 0], ["Al", "2a", 0.0733, 0.3463, 0.3164], ["Al", "2a", 0.3305, 0.1349, 0.8208], ["Al", "2a", 0.5577, 0.3379, 0.304], ["Al", "2a", 0.5623, 0.4901, 0.0431], ["Se", "2a", 0.0007, 0.0005, 0.2641], ["Se", "2a", 0.236, 0.3924, 0.5004], ["Se", "2a", 0.2373, 0.4784, 0.7371], ["Se", "2a", 0.472, 0.0114, 0.2268], ["Se", "2a", 0.5533, 0.1367, 0.0043], ["Se", "2a", 0.7458, 0.474, 0.7389], ["Se", "2a", 0.775, 0.353, 0.4914]]}}, "measured": ["Measured at 93 K: a = 7.556 Å, b = 6.452 Å, c = 14.574 Å and β = 121.23° (Mei et al., Dalton Transactions, 2011; COD 7015593). The relaxed volume is 2.2% larger. In the measured cell, the relaxed fractional coordinates put every atom within 0.11 Å of its measured place."], "notes_on_the_results": {"notes": ["Relaxed BaAl₄Se₇: space group Pc, 24 atoms in the primitive cell, 25.88 Å³ per atom, 4.27 g/cm³", "Neighbours: Ba has 11 Se at 3.34 to 4.16 Å [1 more Se at 4.29 Å]. Al1, Al2, Al3 and Al4 have 4 Se at 2.35 to 2.49 Å [AlSe₄ tetrahedron, angles 97 to 127°]. Se1, Se2 and Se4 have 2 Al at 2.35 to 2.38 Å (98 to 101° apart) and 2 Ba (1 at 3.42 to 3.47 and 1 at 4.02 to 4.16 Å). Se3 and Se6 have 3 Al at 2.42 to 2.49 Å and 1 Ba at 3.83 to 3.84 Å. Se5 has 2 Al at 2.37 Å (99° apart) and 1 Ba at 3.34 Å. Se7 has 2 Al at 2.37 and 2.40 Å (100° apart) and 2 Ba at 3.59 and 3.64 Å. The shortest Al–Al distance is 3.59 Å.", "Formation energy: −1.072 eV per atom, from bcc Ba (space group Im-3m), fcc Al (space group Fm-3m) and trigonal Se (space group P3_121).", "Magnetism: no moments survive from a start with parallel spins.", "Band gap (PBEsol): 2.46 eV, direct, at the zone-boundary point k = (0, 0.5, 0). The valence bands are as high at Γ, to within 0.01 eV. Here k is in the reciprocal axes of the conventional cell."]}, "run_times": {"this_calculation": ["The learned potential PET-MAD, first guess at the structure, which DFT may not use (24 atoms): 9 s on 4 vCPUs (AMD EPYC).", "VASP, PBEsol single point, 2 runs (24 atoms): 68 s (8 k-points, spin-polarised, light settings) and 80 s (36 k-points) on 32 vCPUs (AMD EPYC).", "The learned potential PET-OMat, finite-difference Hessian to precondition DFT's relaxation (24 atoms): 10 s on 4 vCPUs (Intel Xeon).", "VASP, PBEsol relaxation (24 atoms, 8 k-points, 3 steps): 93 s on 32 vCPUs (AMD EPYC).", "VASP, PBEsol single point with band energies (24 atoms, 18 k-points, bands at 65 k-points): 2.1 min on 32 vCPUs (AMD EPYC).", "Together these used 3.3 vCPU-hours."]}}